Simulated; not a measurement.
{"formula": "LaMnO3", "space_group": "Pm-3m", "property": "Bader charges", "method": {"name": "r²SCAN+U (U = 1.7 eV on Mn), with Bader's analysis of the density", "program": "our DFT code", "known_error": "In our tests on over 100 crystals, our DFT code's and VASP's mean charges of an element differed by 0.01 e in the median, and by about 0.3 e at most, in perchlorates, where our DFT code's match a calculation with all the electrons."}, "notes": ["A Bader charge is not an oxidation state: in a salt it's usually smaller, and in an alloy it also counts how the atoms share the space.", "Our own script averages the atoms' charges, and gives any maximum of the density on a bond between two like atoms of a non-metal or metalloid to those atoms.", "Electrons between the atoms, as in an electride, count as an atom's unless the density has a maximum there.", "The remaining notes are on the crystal's structure and ground state.", "r²SCAN+U can choose the wrong magnetic order, or give one to a crystal that really has none."], "caution": "The crystal's structure or ground state is in some doubt; see the notes after the results.", "structure": {"cell": {"a": 3.907}, "sites": [["La", "1a", 0, 0, 0], ["Mn", "1b", 0.5, 0.5, 0.5], ["O", "3c", 0, 0.5, 0.5]], "relaxed_in": "r²SCAN+U (U = 1.7 eV on Mn)", "starting_structure": "a calculated one from the Alexandria database"}, "values": {"mean_charges_e": {"La": 2.17, "Mn": 1.8, "O": -1.32}, "mean_basin_volumes_Å3": {"La": 17.9, "Mn": 7.0, "O": 11.6}}, "ground_state": {"method": "r²SCAN+U", "program": "our DFT code", "energy_above_hull_meV_per_atom": 50, "magnetic_order": "ferromagnetic", "kind_of_order_is_decided_in_this_method": false}, "notes_on_the_results": {"notes": ["The remaining notes are on the crystal's structure and ground state.", "The crystal lies 50 meV per atom above another structure of this formula, a measured one (COD 1006141) in space group Pnma.", "The Mn ions lie on a symmetry axis and, by a rough count from the net moment, may have their d level partly filled, and no run started from a Jahn–Teller distortion that alternates from ion to ion. So r²SCAN+U could have missed a gap that needs such a distortion, or an order of the orbitals or charges.", "The crystal comes out as a metal with its U, which suits insulators: a U favours moments, and an order of charges or orbitals that would open a gap can be missed."]}, "run_times": {"this_property": ["Our DFT code, r²SCAN+U single point with Bader charges (5 atoms, 1,458 k-points, spin-polarised): 15 s on 4 vCPUs (Intel Xeon)."]}}